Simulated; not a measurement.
{"formula": "AgCu2PSe4", "space_group": "I-42m", "property": "dielectric response", "method": {"name": "r²SCAN perturbation theory, at 0 K", "program": "dft"}, "notes": ["In our tests on crystals that have gaps under 1.5 eV and no Pb or Bi, the electronic permittivity was up to 40% off.", "Our six compounds of Cu had electronic permittivities 15 to 38% too high.", "The indices and the reflectance, at normal incidence, hold well below the gap and above the vibrations, and the polarisability is by Clausius and Mossotti's relation. A single permittivity is a mean over directions, and the single index and the reflectance follow from the mean electronic permittivity. The principal indices are listed lowest first, and the birefringence is their spread.", "Tensors have x along a and y in the plane of a and b, and a Born tensor is that of the atom at its site's listed position, with a row for each direction of the field.", "The listed frequencies are harmonic, at Γ and transverse, with each degenerate set given once. Stability away from Γ wasn't calculated.", "The static permittivity is for a cell that keeps its shape, so it leaves out any part from a piezoelectric strain.", "The remaining notes are on the crystal's structure and ground state.", "r²SCAN puts Cu's and Ag's filled d levels too high, so such a compound's gap is typically 0.6 to 1.1 eV too narrow, and can close."], "caution": "Some of these results are doubtful; see the notes after them.", "structure": {"cell": {"a": 5.788, "c": 10.389}, "sites": [["Ag", "2a", 0, 0, 0], ["Cu", "4d", 0, 0.5, 0.25], ["P", "2b", 0, 0, 0.5], ["Se", "8i", 0.2214, 0.2214, 0.3693]], "relaxed_in": "r²SCAN", "starting_structure": "a calculated one from the Alexandria database"}, "values": {"static_permittivity": 13.3, "electronic_permittivity": 11.5, "ionic_permittivity": 1.82, "refractive_index": 3.39, "principal_refractive_indices": [3.354, 3.354, 3.476], "birefringence": 0.122, "reflectance_below_the_gap": 0.297, "electronic_polarisability_Å3_per_formula_unit": 32.3, "static_permittivity_tensor": [[13.2, 0, 0], [0, 13.2, 0], [0, 0, 13.6]], "electronic_permittivity_tensor": [[11.2, 0, 0], [0, 11.2, 0], [0, 0, 12.1]], "born_charges_e": [{"site": "Ag", "mean": 1.18, "tensor": [[1.35, 0, 0], [0, 1.35, 0], [0, 0, 0.84]]}, {"site": "Cu", "mean": 0.98, "tensor": [[1.04, -0.48, 0], [0.48, 1.04, 0], [0, 0, 0.86]]}, {"site": "P", "mean": 2.33, "tensor": [[2.11, 0, 0], [0, 2.11, 0], [0, 0, 2.77]]}, {"site": "Se", "mean": -1.37, "tensor": [[-1.38, -0.48, 0.13], [-0.48, -1.38, 0.13], [0.34, 0.34, -1.33]]}], "infrared_active_frequencies_cm-1": [21, 66, 97, 130, 142, 173, 173, 194, 353, 365], "permittivity_that_each_adds": [0.06, 0.01, 0.22, 0.51, 0.27, 0.02, 0.02, 0.16, 0.33, 0.22], "other_optical_frequencies_cm-1": [63, 164, 171, 201, 203], "highest_polar_longitudinal_frequency_cm-1": 375}, "ground_state": {"method": "r²SCAN", "program": "dft", "energy_above_hull_meV_per_atom": 0, "magnetic_order": "none"}, "notes_on_the_results": {"notes": ["The k-mesh may be coarse for the vibrations. It wasn't refined further, since a small error in their forces would change the static permittivity by under 4%.", "The least direct gap is only 0.53 eV in r²SCAN, whose gaps are usually too narrow, so the electronic permittivity and the figures that follow from it may be too large. In our tests r²SCAN's ε∞ was 7% above measurement in GaAs, but 29% in Cu₂O, whose band edge has d states.", "Of the 1.82 that the ions add to the mean permittivity, 0.51 comes from the vibration at 130 cm⁻¹ (kinetic energy 38% Se, 37% Ag and 23% Cu), 0.33 from that at 353 cm⁻¹ (83% P and 16% Se) and 0.27 from that at 142 cm⁻¹ (70% Cu and 29% Se). The lowest vibration that adds 0.1 or more is at 97 cm⁻¹ (57% Cu and 35% Se), and adds 0.22. The polar vibrations' mean frequency, weighted by what each adds and taken over inverse squares, is 151 cm⁻¹. That leaves out those under 97 cm⁻¹, which together add only 0.07.", "The lowest optical vibration's kinetic energy is 40% Ag, 35% Se and 25% Cu, and the highest one's 85% P and 14% Se."], "on_the_method": {"known_error": "In our tests against measurements, in r²SCAN, electronic permittivities over 5, in transition metals' compounds, were typically 16% too high (12 crystals), and static ones under 20 in those compounds were 13% off (10, mostly measured at room temperature)."}}, "run_times": {"this_property": ["r²SCAN DFPT Γ-point phonons, permittivity and Born charges with their ground state (8 atoms, 245 k-points, 245-point k-mesh for the density and further k-points of its own for the field's response): 80 s on 16 vCPUs (AMD EPYC)."]}}